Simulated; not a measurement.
{"property": "binding energies and charge levels of a defect pair", "host": "bixbyite Sc₂O₃", "formula": "Sc2O3", "space_group": "Ia-3", "defect": "Si on a site of Sc next to a vacancy of O", "symbol": "Si_Sc–v_O", "method": "The defects' values and the gaps are calculated by DFT, and not measured. The main ones are the hybrid HSE06's, with PBE0's and r²SCAN's beside them where those were obtained. The program is the DFT code, a plane-wave PAW code, at 420 eV, with one mean-value k-point in each supercell. In every functional the cell is held at r²SCAN's lattice, and the host's sites and the distances between them are r²SCAN's. At each charge r²SCAN relaxed many starts in the small cell (sites, bonds made or broken, spins and random moves), and the best of those in the main cell. HSE06 then relaxed the best few at the charges that might be stable, with further starts where a carrier might settle on one atom. PBE0, whose gap is wider, relaxed HSE06's lowest states again. Charged cells have Kumagai and Oba's correction (Phys. Rev. B 89, 195205), by our own code, with the static permittivity. Band edges are the perfect crystal's in the same functional, a hybrid's from a coarse mesh plus r²SCAN's change to a fine one, and they aren't shifted to the measured gap. As a check of the size, r²SCAN's lowest structures were relaxed again in the large cell. There is no spin–orbit coupling, dispersion term or vibrational energy. Each run's spin is collinear and fixed. Open shells with no net spin were tried only on dangling bonds in a covalent crystal, or where some moments had turned over by themselves. Holes on separate anions were mostly tried only with parallel spins, so their net spin is undecided.", "known_error": "Against 60 measured levels of pairs, most of them in Si and none a deep one in an oxide, this method's HSE06 missed by 0.09 eV on average and by at most 0.42, so close levels or spins may be in the wrong order, and 14 of the 60 came out metastable or at or beyond a band's edge. Against 18 measured binding energies HSE06 missed by 0.21 eV on average and by at most 0.74, nearly always binding too strongly. Other functionals' values weren't checked against measurements. Levels in wide-gap oxides and nitrides are probably less sure, since they move with the share of exact exchange. The large cell moved about 95% of r²SCAN's levels and bindings by 0.09 eV or less, though it tends to move a layered host's further. Searching 61 defects again, with three times the random moves, found a lower state in HSE06 for 5 of them, by 0.2 to 0.5 eV, and at 7 of 183 stable charges.", "definitions": "The two parts are nearest neighbours of their kinds of site, and an interstitial lies beside its partner or on an atom beside it. A binding energy is the separate parts' energy less the pair's, so it's positive where they attract. At a fixed charge the parts share it in the cheapest way that their counted states allow, which may leave a hole (h⁺) or an electron (e⁻) to the crystal. At a given Fermi level each has its own stable charge, and electrons come and go at that level. A neutral defect is the lowest of its neutral state and its charged ones with their carriers given to the crystal, at the band's edge or self-trapped. Each charge has the lowest sites, shape and spin that were found for it, so a level may join states on unlike sites. Levels are thermodynamic. Stable charges, structures and unlabelled values are HSE06's. A level at or just beyond an edge is of a localised state, and may lie inside the real gap, above all where HSE06's is too narrow. Another functional's values are for the same charges, from its own valence band, and may lie outside its own gap. They're left out where no such state was obtained in it, or its lowest isn't counted. A state isn't counted if a carrier has over 30% of its weight spread on the far half of the atoms, so shallow, hydrogen-like levels are missing, and such a donor or acceptor shows as charged across the gap. Nor is one in which the host breaks down at an extreme charge, by joining its anions with more holes than the parts bring or by further atoms leaving their sites, though most that have a milder charge's shape do count, as do most pairs with v_O at +2. Such states weren't searched in full. A state's energy is its cell's less the perfect cell's, with its electrons exchanged at the valence band's top and no reservoir for its atoms. Its nearest atoms are in Å from its middle. An atom's moment is the spin in its share of the cell, which can be a neighbour's dangling bond's. A small v is a vacancy.", "notes_with_values_in_HSE06_unless_they_name_another_method": ["Some of these results are doubtful; see the notes after them."], "band_gap_eV": {"HSE06": 5.7, "PBE0": 6.45, "r2SCAN": 4.44}, "binding_energies": {"at_fixed_charge": [{"reaction": "Si_Sc(+1) + v_O(+2) → Si_Sc–v_O(+3)", "binding_eV": {"HSE06": 0.67, "PBE0": 0.68, "r2SCAN": 0.65, "r2SCAN_in_the_large_cell": 0.61}}, {"reaction": "Si_Sc(+1) + v_O(+1) → Si_Sc–v_O(+2)", "binding_eV": {"HSE06": 0.4, "PBE0": 0.41, "r2SCAN": 0.4, "r2SCAN_in_the_large_cell": 0.39}}, {"reaction": "Si_Sc(+1) + v_O(0) → Si_Sc–v_O(+1)", "binding_eV": {"HSE06": 0.51, "PBE0": 0.51, "r2SCAN": 0.51, "r2SCAN_in_the_large_cell": 0.52}}, {"reaction": "Si_Sc(-1) + v_O(0) → Si_Sc–v_O(-1)", "binding_eV": {"HSE06": 1.16, "PBE0": 1.15, "r2SCAN": 1.24, "r2SCAN_in_the_large_cell": 1.24}}, {"reaction": "Si_Sc(-1) + v_O(-1) + e⁻ → Si_Sc–v_O(-3)", "binding_eV": {"HSE06": 1.87}}], "by_fermi_level_in_HSE06": [{"fermi_level": "the host's own trapped hole's", "reaction": "Si_Sc(+1) + v_O(+2) → Si_Sc–v_O(+3)", "binding_eV": {"HSE06": 0.67}}, {"fermi_level": "mid-gap", "reaction": "Si_Sc(+1) + v_O(+2) → Si_Sc–v_O(+3)", "binding_eV": {"HSE06": 0.67}}, {"fermi_level": "the conduction band's bottom", "reaction": "Si_Sc(-1) + v_O(-1) + e⁻ → Si_Sc–v_O(-3)", "binding_eV": {"HSE06": 1.87}}], "between_neutral_defects_in_HSE06": {"binding_eV": {"HSE06": 1.02}, "with_their_carriers_in_the_crystal": []}, "further_apart_in_r2SCAN": {"charge": 3, "about": "Some pairings beyond nearest neighbours, on the nearest pair's kinds of site, each relaxed once at its spin, with no search. A negative energy means that it's bound more strongly.", "pairings": [{"sites_apart_Å": 3.68, "energy_above_the_nearest_pair_eV": {"r2SCAN": 1.25}}, {"sites_apart_Å": 3.9, "energy_above_the_nearest_pair_eV": {"r2SCAN": 1.51}}, {"sites_apart_Å": 4.16, "energy_above_the_nearest_pair_eV": {"r2SCAN": 1.22}}, {"sites_apart_Å": 4.17, "energy_above_the_nearest_pair_eV": {"r2SCAN": 1.18}}, {"sites_apart_Å": 4.18, "energy_above_the_nearest_pair_eV": {"r2SCAN": 1.3}}, {"sites_apart_Å": 4.2, "energy_above_the_nearest_pair_eV": {"r2SCAN": 1.39}}, {"sites_apart_Å": 4.65, "energy_above_the_nearest_pair_eV": {"r2SCAN": 1.34}}, {"sites_apart_Å": 4.8, "energy_above_the_nearest_pair_eV": {"r2SCAN": 0.46}}]}}, "stable_charges_in_HSE06": [3, 2, 1, -1, -3], "charge_transition_levels": [{"transition": "(+3/+2)", "above_valence_band_eV": {"HSE06": 3.71, "PBE0": 4.08, "r2SCAN": 2.9, "r2SCAN_in_the_large_cell": 2.91}, "below_conduction_band_in_HSE06_eV": 1.99}, {"transition": "(+2/+1)", "above_valence_band_eV": {"HSE06": 4.11, "PBE0": 4.49, "r2SCAN": 3.37, "r2SCAN_in_the_large_cell": 3.36}, "below_conduction_band_in_HSE06_eV": 1.59}, {"transition": "(+1/-1)", "above_valence_band_eV": {"HSE06": 4.76, "PBE0": 5.15, "r2SCAN": 3.95, "r2SCAN_in_the_large_cell": 3.95}, "below_conduction_band_in_HSE06_eV": 0.94}, {"transition": "(-1/-3)", "above_valence_band_eV": {"HSE06": 5.22, "PBE0": 5.61, "r2SCAN": 4.41, "r2SCAN_in_the_large_cell": 4.4}, "below_conduction_band_in_HSE06_eV": 0.48}], "levels_of_metastable_charges_between": [{"transition": "(+1/0)", "above_valence_band_eV": {"HSE06": 4.85, "r2SCAN": 3.99}, "below_conduction_band_in_HSE06_eV": 0.84}, {"transition": "(0/-1)", "above_valence_band_eV": {"HSE06": 4.66, "r2SCAN": 3.9}, "below_conduction_band_in_HSE06_eV": 1.03}, {"transition": "(-1/-2)", "above_valence_band_eV": {"HSE06": 5.41, "r2SCAN": 4.58}, "below_conduction_band_in_HSE06_eV": 0.29}, {"transition": "(-2/-3)", "above_valence_band_eV": {"HSE06": 5.03, "r2SCAN": 4.24}, "below_conduction_band_in_HSE06_eV": 0.66}], "parts_alone": {"Si_Sc": {"stable_charges_in_HSE06": [1, -1], "charge_transition_levels": [{"transition": "(+1/-1)", "above_valence_band_eV": {"HSE06": 5.08, "PBE0": 5.47, "r2SCAN": 4.31, "r2SCAN_in_the_large_cell": 4.31}, "below_conduction_band_in_HSE06_eV": 0.61}], "levels_of_metastable_charges_between": [{"transition": "(+1/0)", "above_valence_band_eV": {"HSE06": 5.36, "PBE0": 5.74, "r2SCAN": 4.43, "r2SCAN_in_the_large_cell": 4.43}, "below_conduction_band_in_HSE06_eV": 0.34}, {"transition": "(0/-1)", "above_valence_band_eV": {"HSE06": 4.81, "PBE0": 5.19, "r2SCAN": 4.19, "r2SCAN_in_the_large_cell": 4.18}, "below_conduction_band_in_HSE06_eV": 0.89}]}, "v_O": {"stable_charges_in_HSE06": [2, 1, 0, -1], "charge_transition_levels": [{"transition": "(+2/+1)", "above_valence_band_eV": {"HSE06": 3.44, "PBE0": 3.81, "r2SCAN": 2.65, "r2SCAN_in_the_large_cell": 2.69}, "below_conduction_band_in_HSE06_eV": 2.26}, {"transition": "(+1/0)", "above_valence_band_eV": {"HSE06": 4.22, "PBE0": 4.6, "r2SCAN": 3.48, "r2SCAN_in_the_large_cell": 3.49}, "below_conduction_band_in_HSE06_eV": 1.48}, {"transition": "(0/-1)", "above_valence_band_eV": {"HSE06": 5.45, "PBE0": 5.85, "r2SCAN": 4.54, "r2SCAN_in_the_large_cell": 4.53}, "below_conduction_band_in_HSE06_eV": 0.24}], "levels_at_or_just_beyond_an_edge_in_HSE06": [{"transition": "(-1/-2)", "above_valence_band_eV": {"HSE06": 5.73, "PBE0": 6.13, "r2SCAN": 4.87, "r2SCAN_in_the_large_cell": 4.86}, "below_conduction_band_in_HSE06_eV": -0.04, "below_conduction_band_in_PBE0_eV": 0.33}]}}, "states": [{"method": "HSE06", "charge": 3, "stable_for_fermi_levels_eV": [0.0, 3.71], "net_spin_μB": 0, "structure": "One Si lies 0.30 Å from a 6-fold site of Sc, with 4 O at 1.66 to 1.68 Å. A 4-fold site of O is empty, 2.29 Å from the Si.", "energy_eV": {"HSE06": 2062.978}, "of_which_Kumagai_Oba_correction_eV": 0.567, "nearest_atoms": ["Si 0.73 0.70 -0.55", "O -0.14 -0.42 -1.41", "O 1.79 1.54 -1.50", "O -0.14 1.60 0.57", "O 1.74 -0.22 0.44", "Sc -1.74 -1.83 -1.07", "Sc -1.75 0.81 1.94", "Sc 0.98 -1.50 2.00", "O -0.35 -0.26 3.04", "O -0.82 2.23 -1.94", "O -2.47 -2.67 0.56"], "next_state_found": {"method": "HSE06", "higher_by_eV": {"HSE06": 0.28}, "net_spin_μB": 0, "structure": "One Si lies 0.33 Å from a 6-fold site of Sc, with 5 O at 1.69 to 1.85 Å. A 4-fold site of O is empty, 2.45 Å from the Si."}}, {"method": "HSE06", "charge": 2, "stable_for_fermi_levels_eV": [3.71, 4.11], "net_spin_μB": 1, "structure": "One Si lies 0.30 Å from a 6-fold site of Sc, with 4 O at 1.67 to 1.68 Å. A 4-fold site of O is empty, 2.31 Å from the Si. Its largest moments, in μB, are 0.25 on Sc, 0.23 on Sc and 0.20 on Sc.", "energy_eV": {"HSE06": 2066.688}, "of_which_Kumagai_Oba_correction_eV": 0.18, "nearest_atoms": ["Si 0.73 -0.69 0.57", "O 1.79 -1.56 1.52", "O -0.09 0.37 1.57", "O -0.11 -1.62 -0.55", "O 1.77 0.21 -0.39", "Sc -1.69 1.77 0.93", "Sc -1.71 -0.72 -1.89", "Sc 0.85 1.47 -1.95", "O -0.83 -2.26 1.94", "O -0.37 0.24 -3.16", "O -2.58 2.79 -0.57"], "next_state_found": {"method": "HSE06", "higher_by_eV": {"HSE06": 0.26}, "net_spin_μB": 1, "structure": "One Si lies on a 6-fold site of Sc, with 5 O at 1.70 to 1.81 Å. A 4-fold site of O is empty, 2.37 Å from the Si. Its largest moments, in μB, are 0.23 on Sc, 0.23 on Sc and 0.17 on Sc."}}, {"method": "HSE06", "charge": 1, "stable_for_fermi_levels_eV": [4.11, 4.76], "net_spin_μB": 0, "structure": "One Si lies on a 6-fold site of Sc, with 3 O at 1.73 to 1.76 Å. A 4-fold site of O is empty, 2.20 Å from the Si.", "energy_eV": {"HSE06": 2070.797}, "of_which_Kumagai_Oba_correction_eV": -0.007, "nearest_atoms": ["Si 0.76 -0.48 -0.63", "O 1.77 -1.62 0.19", "O -0.17 -1.61 -1.56", "O 1.92 0.25 -1.73", "Sc -1.74 -0.66 2.22", "Sc 0.52 1.89 1.80", "Sc -1.70 1.93 -0.79", "O 2.11 1.05 0.92", "O -0.31 0.56 3.17", "O -0.60 1.06 -2.24", "O -0.31 3.08 0.28", "O -2.61 -1.59 0.64"], "next_state_found": {"method": "HSE06", "higher_by_eV": {"HSE06": 0.25}, "net_spin_μB": 0, "structure": "One Si lies 0.41 Å from a 6-fold site of Sc, with 3 O at 1.73 to 1.75 Å. A 4-fold site of O is empty, 1.71 Å from the Si."}}, {"method": "HSE06", "charge": 0, "stable_for_fermi_levels_eV": null, "net_spin_μB": 1, "structure": "One Si lies on a 6-fold site of Sc, with 3 O at 1.74 to 1.78 Å. A 4-fold site of O is empty, 2.22 Å from the Si. Its largest moments, in μB, are 0.28 on Sc, 0.27 on Sc and 0.12 on Sc.", "energy_eV": {"HSE06": 2075.649}, "of_which_Kumagai_Oba_correction_eV": 0}, {"method": "HSE06", "charge": -1, "stable_for_fermi_levels_eV": [4.76, 5.22], "net_spin_μB": 0, "structure": "One Si lies between the sites, with 2 O at 1.71 Å and 1 Sc at 2.77 Å. A 6-fold site of Sc is empty, 1.13 Å from the Si. A 4-fold site of O is empty, 1.85 Å from the Si. The two empty sites are 2.12 Å apart.", "energy_eV": {"HSE06": 2080.31}, "of_which_Kumagai_Oba_correction_eV": 0.187, "nearest_atoms": ["Si 0.13 -0.72 -0.01", "O -0.34 -1.41 1.49", "O 1.71 -1.38 -0.19", "Sc -1.65 -0.52 -2.12", "Sc -1.72 2.14 0.78", "Sc 0.46 2.12 -1.79", "O 2.01 1.29 -0.89", "O 2.41 0.88 2.08", "O -0.61 1.30 2.21", "O -0.34 0.77 -3.18", "O -0.36 3.34 -0.29", "Sc 0.96 -2.76 -1.79", "Sc -1.76 -2.78 0.54", "O -2.80 -1.39 -0.65"], "next_state_found": {"method": "HSE06", "higher_by_eV": {"HSE06": 0.09}, "net_spin_μB": 0, "structure": "One Si lies between the sites, with 2 O at 1.72 to 1.74 Å and 1 Sc at 2.73 Å. A 6-fold site of Sc is empty, 1.16 Å from the Si. A 4-fold site of O is empty, 1.65 Å from the Si. The two empty sites are 2.08 Å apart."}}, {"method": "HSE06", "charge": -2, "stable_for_fermi_levels_eV": null, "net_spin_μB": 1, "structure": "One Si lies between the sites, with 1 O at 1.74 Å and 1 Sc at 2.67 Å. A 6-fold site of Sc is empty, 1.29 Å from the Si. A 4-fold site of O is empty, 1.17 Å from the Si. The two empty sites are 2.08 Å apart. Its largest moments, in μB, are 0.56 on Si and 0.10 on Sc.", "energy_eV": {"HSE06": 2085.718}, "of_which_Kumagai_Oba_correction_eV": 0.578}, {"method": "HSE06", "charge": -3, "stable_for_fermi_levels_eV": [5.22, 5.7], "net_spin_μB": 0, "structure": "One Si lies between the sites, with 1 O at 1.74 Å and 2 Sc at 2.62 to 2.64 Å. A 6-fold site of Sc is empty, 1.56 Å from the Si. A 4-fold site of O is empty, 1.13 Å from the Si. The two empty sites are 2.08 Å apart.", "energy_eV": {"HSE06": 2090.751}, "of_which_Kumagai_Oba_correction_eV": 1.155, "nearest_atoms": ["Si 0.51 0.17 -0.22", "O 0.32 1.32 -1.51", "Sc -0.74 -1.67 1.94", "Sc 1.85 0.52 2.01", "Sc 1.86 -2.09 -0.22", "O -2.34 -1.15 0.85", "O -2.34 1.94 -1.73", "O -1.94 1.84 1.32", "O -1.94 -1.06 -2.18", "O 0.86 -0.96 3.24", "O 0.42 -3.18 1.06", "O 3.14 -0.91 1.12", "Sc 1.75 0.23 -2.73", "Sc 1.75 2.72 -0.68"], "next_state_found": {"method": "HSE06", "higher_by_eV": {"HSE06": 0.42}, "net_spin_μB": 2, "structure": "One Si lies between the sites, with 1 O at 1.78 Å and 2 Sc at 2.65 to 2.71 Å. A 6-fold site of Sc is empty, 1.33 Å from the Si. A 4-fold site of O is empty, 1.14 Å from the Si. The two empty sites are 2.08 Å apart. Its largest moments, in μB, are 0.72 on Si, 0.27 on Sc, 0.24 on Sc, 0.17 on Sc and 0.11 on O."}}], "search": {"charges_tried": [-7, -6, -5, -4, -3, -2, -1, 0, 1, 2, 3], "r2SCAN_relaxations_in_the_small_cell": 585, "r2SCAN_relaxations_in_the_main_cell": 57, "HSE06_relaxations": 36}, "host_crystal": {"lattice": "relaxed in r²SCAN", "primitive_cell_Å": ["4.9176 4.9176 4.9176", "4.9176 -4.9176 -4.9176", "-4.9176 4.9176 -4.9176"], "atoms_Å": ["Sc 0.0000 0.0000 0.0000", "Sc 0.0000 4.9176 0.0000", "Sc 0.0000 0.0000 -4.9176", "Sc 4.9176 0.0000 0.0000", "Sc -2.1054 4.9176 -2.4588", "Sc 7.0231 0.0000 -2.4588", "Sc 2.1054 0.0000 -2.4588", "Sc 2.8122 4.9176 -2.4588", "Sc 2.4588 2.8122 0.0000", "Sc 2.4588 2.1054 -4.9176", "Sc 7.3764 2.1054 0.0000", "Sc -2.4588 2.8122 -4.9176", "Sc 0.0000 2.4588 -7.0231", "Sc 4.9176 2.4588 2.1054", "Sc 4.9176 2.4588 -2.8122", "Sc 0.0000 2.4588 -2.1054", "O 0.9392 1.3915 -3.6275", "O 3.9784 3.5261 -1.2901", "O -0.9392 3.5261 -3.6275", "O 5.8568 1.3915 -1.2901", "O 0.9392 8.4438 -1.2901", "O 3.9784 -3.5261 -3.6275", "O -0.9392 6.3091 -1.2901", "O 5.8568 -1.3915 -3.6275", "O 1.2901 5.8568 -3.5261", "O 3.6275 -0.9392 -1.3915", "O 1.2901 3.9784 -1.3915", "O 3.6275 0.9392 -3.5261", "O 3.6275 5.8568 3.5261", "O 1.2901 -0.9392 -8.4438", "O 3.6275 3.9784 1.3915", "O 1.2901 0.9392 -6.3091", "O 1.3915 6.2077 0.9392", "O 3.5261 -1.2901 -5.8568", "O 3.5261 6.2077 -0.9392", "O 1.3915 -1.2901 -3.9784", "O 3.5261 3.6275 -3.9784", "O 1.3915 1.2901 -0.9392", "O 1.3915 3.6275 -5.8568", "O 3.5261 1.2901 0.9392"], "static_permittivity_in_r2SCAN_xx_yy_zz": [15.6, 15.6, 15.6], "supercells": {"small": {"atoms": 80, "nearest_image_Å": 9.8}, "main": {"atoms": 160, "nearest_image_Å": 13.9, "matrix": [[1, 2, 1], [-2, -1, -1], [-1, 0, 1]], "k_point": [-0.02, -0.23, 0.5]}, "large": {"atoms": 320, "nearest_image_Å": 17}}}, "notes_on_the_results": {"notes_with_values_in_HSE06_unless_they_name_another_method": ["As the cell gives it, Si_Sc–v_O would also take the charge -4 within 0.3 eV of the conduction band. That isn't counted, as those electrons may be the host's own, and so may those of any level as near to that band.", "In HSE06 the host traps a hole by itself, 0.19 eV from the band's edge, so a further one that a defect holds no more than 0.05 eV deeper isn't counted."]}, "run_times": ["search of many r²SCAN relaxations, four at a time, in the small cell, 16 runs (79 to 80 atoms): 877 to 1,721 s each on 16 vCPUs (AMD EPYC).", "r²SCAN relaxation, in the main cell, 66 runs: 48 to 376 s each on 8 vCPUs (AMD EPYC, Intel Xeon).", "HSE06 band edges, in the primitive cell (40 atoms): 11 s on 32 vCPUs (AMD EPYC).", "r²SCAN band edges, in the primitive cell, 2 runs (40 atoms): 11 to 17 s each on 32 vCPUs (AMD EPYC).", "HSE06 relaxation, in the main cell, 37 runs: 6 to 21 s each on one H100.", "r²SCAN relaxation, in the large cell, 7 runs: 5 to 13 s each on one H100.", "PBE0 relaxation, in the main cell, 7 runs: 6 to 13 s each on one H100.", "PBE0 band edges, in the primitive cell (40 atoms): 13 s on 32 vCPUs (AMD EPYC)."]}